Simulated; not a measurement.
{"formula": "Sr3Ni2Si3", "space_group": "Cmcm", "property": "relaxed structure and formation energy", "method": {"name": "r²SCAN", "program": "dft", "known_error": "On alloys and other crystals with few anions or none in our tests, it missed measured formation enthalpies by 0.05 eV per atom and volumes by 1.5% on average. Its competing phases and elements may have used any of our builds. Put on one zero, their energies agreed within 0.13 meV per atom in nine of ten, but about one magnetic run in fifty ended in another state."}, "notes": ["The hull is built from a list of measured and predicted phases of these elements, in the same method. Most of those were relaxed by a learned potential and then loosely by DFT, which in a few left the potential's cell as it was.", "In our tests the cohesive energies of 22 transition metals missed by 0.4 eV per atom on average, and a compound carries its elements' errors in proportion.", "The states at the Fermi level are averaged over about 0.1 eV.", "A label such as Sr1 counts that element's sites, in the structure's order.", "The formation energy is relative to fcc Sr (ferromagnetic in r²SCAN, unlike the real metal; the moments lower that metal by about 8 meV per Sr atom), ferromagnetic fcc Ni and diamond Si.", "Our list of phases has no other structure of this formula, so none was compared."], "caution": "Some of these results are doubtful; see the notes after them.", "values": {"formation_energy_eV_per_atom": -0.422, "energy_above_hull_meV_per_atom": 129, "cohesive_energy_eV_per_atom": 4.01, "band_gap_eV": 0.0, "states_at_fermi_level_per_eV_per_atom": 0.59, "unenhanced_sommerfeld_coefficient_mJ_per_K2_per_mol_of_atoms": 1.4, "density_g_per_cm3": 4.37, "volume_Å3_per_atom": 22.06, "magnetic_order": "none", "dimensions_of_bonding": 3, "is_polar": false, "nearest_neighbours_Å": {"Ni–Si": 2.3, "Sr–Si": 3.02, "Sr–Ni": 3.1}, "neighbours": {"Sr1": "5 Si (2 at 3.02, 2 at 3.21 and 1 at 3.52 Å), 4 Ni at 3.16 Å and 4 Sr at 3.78 Å", "Sr2": "3 Ni (2 at 3.10 and 1 at 3.42 Å), 7 Si at 3.13 to 3.60 Å and 3 Sr (1 at 3.39 and 2 at 3.78 Å)", "Ni": "4 Si (1 at 2.30, 2 at 2.37 and 1 at 2.43 Å) and 5 Sr (2 at 3.10, 2 at 3.16 and 1 at 3.42 Å)", "Si1": "2 Ni at 2.43 Å (124° apart) and 7 Sr (2 at 3.02, 4 at 3.21 and 1 at 3.52 Å)", "Si2": "3 Ni (1 at 2.30 and 2 at 2.37 Å), 2 Si at 2.71 Å and 6 Sr at 3.13 to 3.60 Å"}, "shortest_distances_of_other_pairs_Å": {"Ni–Ni": 3.81}, "lowest_mixture_of_other_formulas": [{"formula": "SrNiSi", "space_group": "P2_13", "share_of_atoms": 0.75, "formation_energy_eV_per_atom": -0.552, "structure_is_by_analogy": true}, {"formula": "SrSi", "space_group": "Cmcm", "share_of_atoms": 0.25, "formation_energy_eV_per_atom": -0.547, "structure_is_from": "the Materials Project"}], "energy_above_that_mixture_meV_per_atom": 129}, "structure": {"cell": {"a": 4.082, "b": 11.495, "c": 15.044}, "sites": [["Sr", "4c", 0, 0.1506, 0.25], ["Sr", "8f", 0, 0.4486, 0.1056], ["Ni", "8f", 0, 0.2539, 0.6068], ["Si", "4c", 0, 0.8448, 0.25], ["Si", "8f", 0, 0.191, 0.0386]], "relaxed_in": "r²SCAN", "before_relaxation": {"source": "a guess, made by putting other elements into a known structure and scaling its cell", "space_group": "Cmcm", "cell": {"a": 4.405, "b": 10.746, "c": 14.83}, "sites": [["Sr", "4c", 0, 0.1359, 0.25], ["Sr", "8f", 0, 0.4258, 0.1112], ["Ni", "8f", 0, 0.2875, 0.6017], ["Si", "4c", 0, 0.8359, 0.25], ["Si", "8f", 0, 0.1392, 0.0377]]}}, "notes_on_the_results": {"notes": ["DFT reaches this structure both by itself and after a learned potential has taken the relaxation's first steps. No distortion of lower symmetry was looked for, except any that an order of spins or orbitals brings, so the crystal may be unstable against one.", "The crystal's relaxation moved far from the starting structure.", "No lower state came from starting with parallel or opposed spins."]}, "run_times": {"relaxation_and_ground_state": ["The learned potential PET-OMat, first guess at the structure, which DFT may not use (16 atoms): 10 s on 4 vCPUs (AMD EPYC).", "r²SCAN single point, 4 runs (16 atoms): from 16 s (108 k-points, light settings) to 28 s (24 k-points, spin-polarised) on 4 vCPUs (AMD EPYC), summing to 88 s.", "r²SCAN single point, 10 runs: from 8 s (16 atoms, 180 k-points, light settings) to 34 s (32 atoms, 90 k-points, spin-polarised, light settings) on 16 vCPUs (AMD EPYC), summing to 2.9 min.", "r²SCAN relaxation, 4 runs (16 atoms): from 7 s (48 k-points, 3 steps) to 24 s (120 k-points, 9 steps) on 16 vCPUs (AMD EPYC), summing to 65 s.", "r²SCAN single point with band energies (16 atoms, 180 k-points, bands at 130 k-points): 24 s on 16 vCPUs (AMD EPYC).", "Together these used 76 vCPU-minutes."]}}